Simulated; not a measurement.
{"series": "Ions by the loss of Cp from HfCp2Fₙ, in the gas", "what_changes": "the number of F ligands, n", "about": "These values are gathered from the members' own records, and the series may have further members that aren't given here. A pair of members is compared in the methods that have both. The methods disagree on it if two put it in opposite orders, each by more than any stated margin, and it's otherwise too close to tell if one is within that margin. Signs are counted likewise. A percentage is null where the mean size is within the margin. Agreement between methods doesn't show that they're right.", "quantities": [{"quantity": "the threshold at 0 K of dissociative attachment, with the electron on what is lost, in eV", "methods_and_checks": ["A threshold is the least energy that an electron has to bring for the parts at rest, with no barrier or resonance calculated, and a negative one means that the step gives out energy. Single points in PySCF, in a triple-zeta basis with diffuse functions (quadruple zeta for CCSD(T)), on ωB97X-D3(BJ) structures, with a shared spin–orbit shift and, unless the value is vertical, zero-point energy. A member may never have been made. Each ion has the lowest form that any start reached. Other isomers weren't searched for, and may lie lower. Thresholds of attachment aren't checked against measurements."], "members": [{"member": "e⁻ + HfCp2 → HfCp + Cp⁻", "note": "The singlet of HfCp2 lies too close to its triplet to be sure of its spin. In the reference determinant of B2GP-PLYP-D3(BJ), HfCp is a mixture of spins (⟨S²⟩ is 1.14, against 0.75 for a pure doublet), which makes B2GP-PLYP-D3(BJ) less sure.", "ωB97M-V": 2.73, "PBE0-D3(BJ)": 2.91, "r²SCAN-D4": 2.96, "B2GP-PLYP-D3(BJ)": 2.94}, {"member": "e⁻ + HfCp2F → HfCpF + Cp⁻", "note": "In ωB97M-V, HfCpF is a mixture of spins (⟨S²⟩ is 0.41, against 0.00 for a pure singlet), and no energy is corrected for that.", "ωB97M-V": 2.68, "PBE0-D3(BJ)": 2.74, "r²SCAN-D4": 2.77, "B2GP-PLYP-D3(BJ)": 2.83}, {"member": "e⁻ + HfCp2F2 → HfCpF2 + Cp⁻", "ωB97M-V": 2.27, "PBE0-D3(BJ)": 2.13, "r²SCAN-D4": 2.12, "B2GP-PLYP-D3(BJ)": 2.31}], "agreement": {"margin": 0.05, "all methods": {"on_each_member's_sign": {"agree": 3, "disagree": 0}, "on_each_pair's_order": {"agree": 2, "disagree": 0, "too_close_to_tell": 1}}, "PBE0-D3(BJ) against ωB97M-V": {"on_each_member's_sign": {"agree": 3, "disagree": 0}, "on_each_pair's_order": {"agree": 2, "disagree": 0, "too_close_to_tell": 1}, "mean_difference": 0.0333, "mean_absolute_difference_as_percent_of_the_mean_size": 4.9, "mean_absolute_difference_in_changes_between_members_as_percent_of_their_mean_size": 69.6}, "r²SCAN-D4 against ωB97M-V": {"on_each_member's_sign": {"agree": 3, "disagree": 0}, "on_each_pair's_order": {"agree": 2, "disagree": 0, "too_close_to_tell": 1}, "mean_difference": 0.0567, "mean_absolute_difference_as_percent_of_the_mean_size": 6.1, "mean_absolute_difference_in_changes_between_members_as_percent_of_their_mean_size": 82.6}, "B2GP-PLYP-D3(BJ) against ωB97M-V": {"on_each_member's_sign": {"agree": 3, "disagree": 0}, "on_each_pair's_order": {"agree": 2, "disagree": 0, "too_close_to_tell": 1}, "mean_difference": 0.133, "mean_absolute_difference_as_percent_of_the_mean_size": 5.2, "mean_absolute_difference_in_changes_between_members_as_percent_of_their_mean_size": 37.0}}}, {"quantity": "the threshold at 0 K of dissociative ionisation, in eV", "methods_and_checks": ["A threshold is the least energy that an electron has to bring for the parts at rest, with no barrier or resonance calculated, and a negative one means that the step gives out energy. Single points in PySCF, in a triple-zeta basis with diffuse functions (quadruple zeta for CCSD(T)), on ωB97X-D3(BJ) structures, with a shared spin–orbit shift and, unless the value is vertical, zero-point energy. A member may never have been made. Each ion has the lowest form that any start reached. Other isomers weren't searched for, and may lie lower. The check that follows covers only the members that are marked as within it. On 16 measured thresholds of dissociative ionisation (of halomethanes, three hydrides and three carbonyls), ωB97M-V is off by a mean of 0.25 eV (2.1%), which passes the limit of 3% that was set beforehand, as do its trends."], "members": [{"member": "e⁻ + HfCp2 → HfCp⁺ + Cp + 2 e⁻", "note": "The methods disagree on the spin of HfCp⁺: the triplet is lower in PBE0-D3(BJ) and r²SCAN-D4, by up to 0.08 eV. The relaxed HfCp⁺ is taken as the singlet in every method. The singlet of HfCp2 lies too close to its triplet to be sure of its spin. Its own record has more doubts.", "ωB97M-V": 10.48, "PBE0-D3(BJ)": 10.55, "r²SCAN-D4": 10.55, "B2GP-PLYP-D3(BJ)": 10.71}, {"member": "e⁻ + HfCp2F → HfCpF⁺ + Cp + 2 e⁻", "ωB97M-V": 10.99, "PBE0-D3(BJ)": 10.87, "r²SCAN-D4": 10.87, "B2GP-PLYP-D3(BJ)": 11.11}, {"member": "e⁻ + HfCp2F2 → HfCpF2⁺ + Cp + 2 e⁻", "ωB97M-V": 10.74, "PBE0-D3(BJ)": 10.61, "r²SCAN-D4": 10.63, "B2GP-PLYP-D3(BJ)": 10.87}], "agreement": {"margin": 0.05, "all methods": {"on_each_member's_sign": {"agree": 3, "disagree": 0}, "on_each_pair's_order": {"agree": 3, "disagree": 0}}, "PBE0-D3(BJ) against ωB97M-V": {"on_each_member's_sign": {"agree": 3, "disagree": 0}, "on_each_pair's_order": {"agree": 3, "disagree": 0}, "mean_difference": -0.06, "mean_absolute_difference_as_percent_of_the_mean_size": 1.0, "mean_absolute_difference_in_changes_between_members_as_percent_of_their_mean_size": 39.2}, "r²SCAN-D4 against ωB97M-V": {"on_each_member's_sign": {"agree": 3, "disagree": 0}, "on_each_pair's_order": {"agree": 3, "disagree": 0}, "mean_difference": -0.0533, "mean_absolute_difference_as_percent_of_the_mean_size": 0.9, "mean_absolute_difference_in_changes_between_members_as_percent_of_their_mean_size": 37.3}, "B2GP-PLYP-D3(BJ) against ωB97M-V": {"on_each_member's_sign": {"agree": 3, "disagree": 0}, "on_each_pair's_order": {"agree": 3, "disagree": 0}, "mean_difference": 0.16, "mean_absolute_difference_as_percent_of_the_mean_size": 1.5, "mean_absolute_difference_in_changes_between_members_as_percent_of_their_mean_size": 21.6}}}, {"quantity": "the threshold at 0 K of dissociative attachment, with the electron on what remains, in eV", "methods_and_checks": ["A threshold is the least energy that an electron has to bring for the parts at rest, with no barrier or resonance calculated, and a negative one means that the step gives out energy. Single points in PySCF, in a triple-zeta basis with diffuse functions (quadruple zeta for CCSD(T)), on ωB97X-D3(BJ) structures, with a shared spin–orbit shift and, unless the value is vertical, zero-point energy. A member may never have been made. Each ion has the lowest form that any start reached. Other isomers weren't searched for, and may lie lower. Thresholds of attachment aren't checked against measurements."], "members": [{"member": "e⁻ + HfCp2 → HfCp⁻ + Cp", "note": "The singlet of HfCp2 lies too close to its triplet to be sure of its spin. In the reference determinant of B2GP-PLYP-D3(BJ), HfCp⁻ is a mixture of spins (⟨S²⟩ is 2.36, against 2.00 for a pure triplet), which makes B2GP-PLYP-D3(BJ) less sure.", "ωB97M-V": 4.28, "PBE0-D3(BJ)": 4.15, "r²SCAN-D4": 4.12, "B2GP-PLYP-D3(BJ)": 4.48}, {"member": "e⁻ + HfCp2F → HfCpF⁻ + Cp", "ωB97M-V": 3.94, "PBE0-D3(BJ)": 3.92, "r²SCAN-D4": 3.94, "B2GP-PLYP-D3(BJ)": 4.04}, {"member": "e⁻ + HfCp2F2 → HfCpF2⁻ + Cp", "ωB97M-V": 3.59, "PBE0-D3(BJ)": 3.44, "r²SCAN-D4": 3.41, "B2GP-PLYP-D3(BJ)": 3.6}], "agreement": {"margin": 0.05, "all methods": {"on_each_member's_sign": {"agree": 3, "disagree": 0}, "on_each_pair's_order": {"agree": 3, "disagree": 0}}, "PBE0-D3(BJ) against ωB97M-V": {"on_each_member's_sign": {"agree": 3, "disagree": 0}, "on_each_pair's_order": {"agree": 3, "disagree": 0}, "mean_difference": -0.1, "mean_absolute_difference_as_percent_of_the_mean_size": 2.5, "mean_absolute_difference_in_changes_between_members_as_percent_of_their_mean_size": 18.8}, "r²SCAN-D4 against ωB97M-V": {"on_each_member's_sign": {"agree": 3, "disagree": 0}, "on_each_pair's_order": {"agree": 3, "disagree": 0}, "mean_difference": -0.113, "mean_absolute_difference_as_percent_of_the_mean_size": 2.9, "mean_absolute_difference_in_changes_between_members_as_percent_of_their_mean_size": 26.1}, "B2GP-PLYP-D3(BJ) against ωB97M-V": {"on_each_member's_sign": {"agree": 3, "disagree": 0}, "on_each_pair's_order": {"agree": 3, "disagree": 0}, "mean_difference": 0.103, "mean_absolute_difference_as_percent_of_the_mean_size": 2.6, "mean_absolute_difference_in_changes_between_members_as_percent_of_their_mean_size": 27.5}}}]}